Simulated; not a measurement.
{"film": "amorphous In–Ga–Zn oxide (In:Ga:Zn = 1:4:1)", "defect": "one F in place of an O", "method": "Plane-wave PAW DFT in our DFT code, at the one k-point (¼, ¼, ¼) and at the film's own fixed lattice. r²SCAN found the structures, with the middle of a smooth cutoff at 330 eV in the searches and then at 540 eV. HSE06, DD-PBE0 and HISS are single points at those structures, at 510 eV. DD-PBE0 has 1/ε∞ = 0.294 of exact exchange, by the film's calculated ε∞, and HISS is a double range-separated hybrid. An even number of electrons was relaxed without spin, and then tested for a lower magnetic state in r²SCAN, but not in the hybrids. \"HSE06, relaxed\" is no single point, but has each structure converged again in HSE06. At each charge DFT relaxed starting structures about the site. Where a first round of those gave a form of the wanted sort, with an even number of electrons, a learned potential proposed more. The lowest form of that sort was taken, which needn't be the lowest in the cell. Where hops were searched, it then settled, step by step, into any lower minimum that it reaches with its charge kept, either over less than 0.2 eV or, if that minimum is no hop away, by a way no higher than its lowest hop. The film wasn't annealed about it. At +1 it's the ion F⁻ at the chosen O's site, or within 2.5 Å of it. At −1, r²SCAN searched for a form that traps two further electrons on metals, of which one lies within 4.2 Å of that site or of the ion. Where there is none, or the level (+1/−1) lies over the conduction edge, it's a shallow donor as far as this search shows, and any such trap is at most metastable. Its starts had the ion at or beside its site, so that form and level are for an ion that has had no time to diffuse away. Parting into a neutral vacancy and a distant ion is often lower, and is estimated apart, where both were calculated. That adds the vacancy's formation energy to that of the added ion that is its cell's lowest in r²SCAN, with no interaction or barrier. Charge 0 wasn't searched, since all three traps of one electron that we tested gave it to the band in a larger cell. A formation energy has the Fermi level at the same method's conduction edge, counts F from ½F₂ and O from ½O₂ at rest, and has Kumagai and Oba's correction for a charge's images. A level (q/q′) is the Fermi level at which those charges' lowest forms tie. Unless they say otherwise, levels are counted from the same method's conduction edge in the perfect cell, with its atoms at rest, so a positive one is in the band. The valence edge is that cell's highest filled level, and a level under it means that the holes would rather be in the band. Two charges' forms may lie at different places, and what is calculated from both then includes the energy of that move. A site that has no such form, as one that traps nothing, has no value. Two sites that lead to one form count once. Each quantity is over the sites that have it in all the methods shown, if there are at least four, and a method that lacks over a fifth of its sites isn't shown. Any groups are by the metals about the defect's anion, or for a level or a filling about the O that was taken out.", "film's_making": "The film is modelled by 8 cubic, periodic and stoichiometric cells of 174 atoms, with no surface and no hydrogen of their own. A learned potential cooled each from a melt, at 10 K/ps from 1,900 to 700 K, at no pressure. r²SCAN relaxed the cells to zero pressure, though a cube keeps a shear stress of about 1 GPa, and aged them: it put a vacancy (neutral, and +2) or a proton at each O, or a hydride beside each metal atom, relaxed, undid that and relaxed again, and kept any form that was over 0.04 eV lower with no O–O or metal–metal bond. A wider search can still find lower ones. A sputtered or ALD film isn't made so, and its structure may differ.", "known_errors": {"levels": "At 30 sites of ten such defects in three compositions, r²SCAN's search was repeated with up to twice the starts and other random shakes. Of their 55 forms, 51 kept their energy within 0.05 eV. The other four differed by 0.3 to 0.5 eV (20 to 35% of r²SCAN's mean gap), two each way, so a search can miss a lower form. The two that fell were among the five traps beside F or Cl, so the level (+1/−1) may well be too high, there by 0.15 eV. In cells four times as large, relaxed again in r²SCAN at the lower cutoff and with no new search, 55 formation energies moved by 0.13 eV, and 39 levels by 0.12 (root mean squares; both about 9% of that gap). Those of charged added O, of two holes and of two trapped electrons moved by up to 0.5. At the same structures, 16 r²SCAN levels differed in VASP by 0.04 eV, and 47 formation energies by 0.08 (root mean squares; 3 and 6% of that gap). From each method's conduction edge, 27 two-electron levels of added O, and of N, F or Cl in an O's place, lay on average 0.60 eV higher in r²SCAN than in the RPA with G₀W₀'s edge, and 0.42 higher in HSE06 (20 and 14% of G₀W₀'s gap). DD-PBE0's and HISS's differed from the RPA's by 2 and 4% of it (root mean squares)."}, "lab_check": {"levels": "No energy or level of this defect in an amorphous film was compared with a measurement, so those and their trends with composition are unchecked. In crystals, the enthalpies of making ZnF₂ and GaF₃ from their metals' oxides and F₂, with O₂ given off, were compared with measured ones, at 298 K and with r²SCAN's harmonic modes. HSE06's were 2.5% off (0.05 eV for each F; a root mean square), within our bar of 0.2 eV, r²SCAN's and DD-PBE0's 3%, and HISS's 6%. In crystalline In₂O₃ and ZnO, r²SCAN's search found no form that traps further electrons. That agrees with measured films of In₂O₃ and (Mg,Zn)O, in which F is a shallow donor, though most of their F gives no carrier. HSE06's gap of amorphous InGaZnO₄ is 21% under measured ones, and DD-PBE0's and HISS's are 8 to 9% over."}, "density_g/cm³": 5.53, "sites": "16 in 8 cells, each an O that was chosen at random, apart from its cell's others", "of_which_are_in_a_lower_form_of_their_cell,_to_which_the_defect_led,_and_needn't_be_typical": 1, "of_which_had_their_hops_searched,_and_so_could_settle_lower": 16, "mean_gap_eV": {"r²SCAN": 1.81, "HSE06": 2.97, "DD-PBE0": 4.11, "HISS": 3.92, "HSE06, relaxed": 3.01}, "sites_with_a_form_from_r²SCAN's_search,_by_charge": {"+1": 16, "−1": 16}, "sites_with_both_even_charges,_by_the_stablest_at_the_conduction_edge": {"r²SCAN": {"+1": 16}, "HSE06": {"+1": 16}, "DD-PBE0": {"+1": 8, "−1": 8}, "HISS": {"+1": 13, "−1": 3}, "HSE06, relaxed": {"+1": 14}}, "the level (+1/−1) from the conduction edge, in eV": {"sites": 14, "mean": {"r²SCAN": 0.72, "HSE06": 0.51, "DD-PBE0": 0.05, "HISS": 0.22, "HSE06, relaxed": 0.47}, "standard_deviation": {"r²SCAN": 0.22, "HSE06": 0.23, "DD-PBE0": 0.24, "HISS": 0.27, "HSE06, relaxed": 0.23}, "least": {"r²SCAN": 0.41, "HSE06": 0.18, "DD-PBE0": -0.31, "HISS": -0.17, "HSE06, relaxed": 0.14}, "most": {"r²SCAN": 1.16, "HSE06": 1.02, "DD-PBE0": 0.6, "HISS": 0.84, "HSE06, relaxed": 0.98}, "note": "At 3 of the 14 the trap is shallow in r²SCAN, and a larger cell may not hold it."}, "the formation energy at charge +1, in eV": {"sites": 15, "mean": {"r²SCAN": -0.73, "HSE06": -0.49, "DD-PBE0": -0.02, "HISS": -0.1, "HSE06, relaxed": -0.45}, "standard_deviation": {"r²SCAN": 0.36, "HSE06": 0.41, "DD-PBE0": 0.44, "HISS": 0.51, "HSE06, relaxed": 0.41}, "least": {"r²SCAN": -1.65, "HSE06": -1.59, "DD-PBE0": -1.21, "HISS": -1.49, "HSE06, relaxed": -1.56}, "most": {"r²SCAN": -0.31, "HSE06": -0.06, "DD-PBE0": 0.41, "HISS": 0.42, "HSE06, relaxed": -0.02}}, "the formation energy at charge −1, in eV": {"sites": 15, "mean": {"r²SCAN": 0.66, "HSE06": 0.48, "DD-PBE0": 0.03, "HISS": 0.26, "HSE06, relaxed": 0.44}, "standard_deviation": {"r²SCAN": 0.31, "HSE06": 0.31, "DD-PBE0": 0.33, "HISS": 0.38, "HSE06, relaxed": 0.31}, "least": {"r²SCAN": 0.19, "HSE06": -0.05, "DD-PBE0": -0.55, "HISS": -0.47, "HSE06, relaxed": -0.09}, "most": {"r²SCAN": 1.14, "HSE06": 0.92, "DD-PBE0": 0.47, "HISS": 0.67, "HSE06, relaxed": 0.89}, "note": "At 3 of the 15 the trap is shallow in r²SCAN, and a larger cell may not hold it."}, "the Fermi level at which the ion at charge +1 would take two electrons and part into a neutral vacancy and a distant ion, from the conduction edge, in eV": {"sites": 13, "mean": {"r²SCAN": 0.51, "HSE06": 0.3, "DD-PBE0": -0.16, "HISS": -0.02, "HSE06, relaxed": 0.27}, "standard_deviation": {"r²SCAN": 0.26, "HSE06": 0.28, "DD-PBE0": 0.29, "HISS": 0.33, "HSE06, relaxed": 0.28}, "least": {"r²SCAN": 0.08, "HSE06": -0.14, "DD-PBE0": -0.6, "HISS": -0.46, "HSE06, relaxed": -0.18}, "most": {"r²SCAN": 1.11, "HSE06": 0.96, "DD-PBE0": 0.53, "HISS": 0.74, "HSE06, relaxed": 0.93}, "HSE06's_mean_by_the_metals": {"Ga3": "0.19 at 4 sites", "InGa2": "0.57 at 3 sites"}, "note": "At 1 of the 13 the vacancy is shallow in r²SCAN."}, "the energy of filling the same site's vacancy from ½F₂, from charge 0 to +1, with electrons at the conduction edge, in eV": {"sites": 12, "mean": {"r²SCAN": -4.67, "HSE06": -4.26, "DD-PBE0": -3.9, "HISS": -4.32, "HSE06, relaxed": -4.22}, "standard_deviation": {"r²SCAN": 0.45, "HSE06": 0.49, "DD-PBE0": 0.52, "HISS": 0.61, "HSE06, relaxed": 0.49}, "least": {"r²SCAN": -5.55, "HSE06": -5.24, "DD-PBE0": -4.92, "HISS": -5.47, "HSE06, relaxed": -5.2}, "most": {"r²SCAN": -4.0, "HSE06": -3.54, "DD-PBE0": -3.16, "HISS": -3.51, "HSE06, relaxed": -3.48}, "HSE06's_mean_by_the_metals": {"Ga3": "-4.05 at 4 sites", "InGa2": "-4.81 at 3 sites"}, "note": "Those that have it needn't be typical."}, "the energy of filling the same site's vacancy from ½F₂, from charge +2 to +1, with electrons at the conduction edge, in eV": {"sites": 12, "mean": {"r²SCAN": -4.8, "HSE06": -4.81, "DD-PBE0": -5.37, "HISS": -5.52, "HSE06, relaxed": -4.84}, "standard_deviation": {"r²SCAN": 0.44, "HSE06": 0.51, "DD-PBE0": 0.54, "HISS": 0.63, "HSE06, relaxed": 0.52}, "least": {"r²SCAN": -5.51, "HSE06": -5.8, "DD-PBE0": -6.47, "HISS": -6.82, "HSE06, relaxed": -5.84}, "most": {"r²SCAN": -4.24, "HSE06": -4.22, "DD-PBE0": -4.75, "HISS": -4.67, "HSE06, relaxed": -4.24}, "HSE06's_mean_by_the_metals": {"Ga3": "-5.11 at 4 sites", "InGa2": "-4.67 at 3 sites"}, "note": "Those that have it needn't be typical."}}